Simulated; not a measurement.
{"formula": "Sr4OBr6", "space_group": "P6_3mc", "property": "infrared spectrum", "method": {"name": "r²SCAN+rVV10, from the harmonic vibrations at Γ and the Born charges, with the response to a field in r²SCAN", "program": "dft", "known_error": "In our tests of r²SCAN on 200 measured infrared and Raman lines of 41 crystals, half of the frequencies were within 1.6% and nine in ten within 7%, soft ones worst, but no intensity was compared with a measurement."}, "notes": ["By symmetry, the optical modes are 11E2, seen in Raman spectra alone; 7A1 + 10E1, seen in both Raman and infrared spectra; and 3A2 + 8B1 + 3B2, seen in neither.", "Only a few kinds of bond are examined in naming a mode's motion, so it may also stretch others.", "The lines are at their harmonic, transverse frequencies. Stability away from Γ wasn't calculated. Intensities are areas, averaged over directions and for a mole of the formula as it's written. A relative one has the largest as 100, and is null where symmetry forbids the line. Brackets give the direction of the field that is absorbed. Only the main shares of the kinetic energy are given.", "The remaining notes are on the crystal's structure and ground state.", "The gap of a halide in r²SCAN+rVV10 is typically 25 to 35% too narrow, by our tests."], "values": {"infrared_active_lines": 17, "strongest_line_cm-1": 363, "its_intensity_km_per_mol": 884, "total_intensity_km_per_mol": 2297, "highest_polar_longitudinal_frequency_cm-1": 396, "lines": [{"frequency_cm-1": 50, "symmetry": "E2", "relative_intensity": null, "raman_active": true, "kinetic_energy": "Sr 54%, Br 46%"}, {"frequency_cm-1": 61, "symmetry": "E2", "relative_intensity": null, "raman_active": true, "kinetic_energy": "Br 92%"}, {"frequency_cm-1": 63, "symmetry": "E1 (⊥ c)", "relative_intensity": 2, "raman_active": true, "kinetic_energy": "Br 86%"}, {"frequency_cm-1": 63, "symmetry": "B1", "relative_intensity": null, "raman_active": false, "kinetic_energy": "Br 66%, Sr 32%"}, {"frequency_cm-1": 64, "symmetry": "E1 (⊥ c)", "relative_intensity": 1, "raman_active": true, "kinetic_energy": "Br 56%, Sr 43%"}, {"frequency_cm-1": 69, "symmetry": "A2", "relative_intensity": null, "raman_active": false, "kinetic_energy": "Sr 74%, Br 26%"}, {"frequency_cm-1": 71, "symmetry": "B2", "relative_intensity": null, "raman_active": false, "kinetic_energy": "Sr 59%, Br 41%"}, {"frequency_cm-1": 71, "symmetry": "E2", "relative_intensity": null, "raman_active": true, "kinetic_energy": "Sr 65%, Br 34%"}, {"frequency_cm-1": 74, "symmetry": "B2", "relative_intensity": null, "raman_active": false, "kinetic_energy": "Br 79%, Sr 21%"}, {"frequency_cm-1": 74, "symmetry": "E2", "relative_intensity": null, "raman_active": true, "kinetic_energy": "Br 76%, Sr 24%"}, {"frequency_cm-1": 79, "symmetry": "B1", "relative_intensity": null, "raman_active": false, "kinetic_energy": "Br 68%, Sr 30%"}, {"frequency_cm-1": 82, "symmetry": "A1 (∥ c)", "relative_intensity": 3, "raman_active": true, "kinetic_energy": "Br 91%"}, {"frequency_cm-1": 89, "symmetry": "E1 (⊥ c)", "relative_intensity": 3, "raman_active": true, "kinetic_energy": "Sr 66%, Br 34%"}, {"frequency_cm-1": 90, "symmetry": "A2", "relative_intensity": null, "raman_active": false, "kinetic_energy": "Br 99%"}, {"frequency_cm-1": 90, "symmetry": "E2", "relative_intensity": null, "raman_active": true, "kinetic_energy": "Br 92%"}, {"frequency_cm-1": 94, "symmetry": "E2", "relative_intensity": null, "raman_active": true, "kinetic_energy": "Br 58%, Sr 40%"}, {"frequency_cm-1": 98, "symmetry": "A1 (∥ c)", "relative_intensity": 0, "raman_active": true, "kinetic_energy": "Br 97%"}, {"frequency_cm-1": 101, "symmetry": "B1", "relative_intensity": null, "raman_active": false, "kinetic_energy": "Br 87%"}, {"frequency_cm-1": 102, "symmetry": "E1 (⊥ c)", "relative_intensity": 8, "raman_active": true, "kinetic_energy": "Br 86%"}, {"frequency_cm-1": 105, "symmetry": "E1 (⊥ c)", "relative_intensity": 29, "raman_active": true, "kinetic_energy": "Br 64%, Sr 35%"}, {"frequency_cm-1": 110, "symmetry": "A1 (∥ c)", "relative_intensity": 5, "raman_active": true, "kinetic_energy": "Br 88%"}, {"frequency_cm-1": 113, "symmetry": "E2", "relative_intensity": null, "raman_active": true, "kinetic_energy": "Br 65%, Sr 35%"}, {"frequency_cm-1": 118, "symmetry": "E1 (⊥ c)", "relative_intensity": 2, "raman_active": true, "kinetic_energy": "Br 93%"}, {"frequency_cm-1": 120, "symmetry": "A1 (∥ c)", "relative_intensity": 24, "raman_active": true, "kinetic_energy": "Br 51%, Sr 47%"}, {"frequency_cm-1": 120, "symmetry": "B1", "relative_intensity": null, "raman_active": false, "kinetic_energy": "Br 93%"}, {"frequency_cm-1": 125, "symmetry": "E1 (⊥ c)", "relative_intensity": 11, "raman_active": true, "kinetic_energy": "Sr 79%, Br 19%"}, {"frequency_cm-1": 126, "symmetry": "E1 (⊥ c)", "relative_intensity": 8, "raman_active": true, "kinetic_energy": "Sr 70%, Br 28%"}, {"frequency_cm-1": 131, "symmetry": "E2", "relative_intensity": null, "raman_active": true, "kinetic_energy": "Br 55%, Sr 45%"}, {"frequency_cm-1": 132, "symmetry": "B1", "relative_intensity": null, "raman_active": false, "kinetic_energy": "Br 72%, Sr 27%"}, {"frequency_cm-1": 135, "symmetry": "E2", "relative_intensity": null, "raman_active": true, "kinetic_energy": "Br 57%, Sr 43%"}, {"frequency_cm-1": 137, "symmetry": "A2", "relative_intensity": null, "raman_active": false, "kinetic_energy": "Br 75%, Sr 25%"}, {"frequency_cm-1": 145, "symmetry": "A1 (∥ c)", "relative_intensity": 3, "raman_active": true, "kinetic_energy": "Sr 83%"}, {"frequency_cm-1": 145, "symmetry": "B2", "relative_intensity": null, "raman_active": false, "kinetic_energy": "Br 80%, Sr 20%"}, {"frequency_cm-1": 146, "symmetry": "E1 (⊥ c)", "relative_intensity": 7, "raman_active": true, "kinetic_energy": "Br 76%, Sr 24%"}, {"frequency_cm-1": 149, "symmetry": "B1", "relative_intensity": null, "raman_active": false, "kinetic_energy": "Sr 91%"}, {"frequency_cm-1": 157, "symmetry": "E2", "relative_intensity": null, "raman_active": true, "kinetic_energy": "Sr 75%, Br 25%"}, {"frequency_cm-1": 190, "symmetry": "A1 (∥ c)", "relative_intensity": 0, "raman_active": true, "kinetic_energy": "Sr 99%"}, {"frequency_cm-1": 197, "symmetry": "B1", "relative_intensity": null, "raman_active": false, "kinetic_energy": "Sr 95%"}, {"frequency_cm-1": 362, "symmetry": "A1 (∥ c)", "relative_intensity": 53, "raman_active": true, "kinetic_energy": "O 94%", "motion": "stretches Sr–O"}, {"frequency_cm-1": 363, "symmetry": "E1 (⊥ c)", "relative_intensity": 100, "raman_active": true, "kinetic_energy": "O 94%", "motion": "stretches Sr–O"}, {"frequency_cm-1": 364, "symmetry": "B1", "relative_intensity": null, "raman_active": false, "kinetic_energy": "O 94%", "motion": "stretches Sr–O"}, {"frequency_cm-1": 368, "symmetry": "E2", "relative_intensity": null, "raman_active": true, "kinetic_energy": "O 95%", "motion": "stretches Sr–O"}]}, "structure": {"cell": {"a": 9.835, "c": 7.522}, "sites": [["Sr", "2b", "1/3", "2/3", 0], ["Sr", "6c", 0.2002, 0.7998, 0.4135], ["O", "2b", "1/3", "2/3", 0.3138], ["Br", "6c", 0.1372, 0.8628, 0.027], ["Br", "6c", 0.4665, 0.5335, 0.7096]], "relaxed_in": "r²SCAN+rVV10", "starting_structure": "a calculated one from the Materials Project"}, "ground_state": {"method": "r²SCAN+rVV10", "program": "dft", "energy_above_hull_meV_per_atom": 0, "magnetic_order": "none"}, "notes_on_the_results": {"notes": ["The Born charges, as means over directions and each element's atoms, are 2.48 for Sr, −2.48 for O and −1.24 for Br. A line's dipole needn't follow from the mean Born charges, since their principal values run from −1.51 to −0.93 for Br."]}, "run_times": {"this_property": ["r²SCAN+rVV10 finite-difference Γ-point phonons with their ground state (22 atoms, 3×3×3 k-mesh): 1.8 min on 16 vCPUs (AMD EPYC).", "r²SCAN DFPT permittivity and Born charges with their ground state (22 atoms, 3×3×3 k-mesh, further k-points of its own for the field's response): 27 s on 16 vCPUs (AMD EPYC).", "Together these used 37 vCPU-minutes."]}}